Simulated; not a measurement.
{"formula": "Tl3SeF", "space_group": "P2_1/m", "property": "relaxed structure and formation energy", "method": {"name": "r²SCAN+rVV10", "program": "our DFT code"}, "notes": ["A learned potential took the relaxation's first steps, and DFT finished it. No distortion of lower symmetry was looked for, except any that an order of spins or orbitals brings, so the crystal may be unstable against one.", "The values with spin–orbit coupling rest on a further run, with no atom moved. All the others leave it out. In our tests on six compounds, our DFT code and VASP differed by 0.01 eV per atom on average in the coupling's effect on the formation energy.", "The hull is built from a list of measured and predicted phases of these elements, in the same method. Most of those were relaxed by a learned potential and then loosely by DFT, which in a few left the potential's cell as it was.", "Without spin–orbit coupling, which lowers free atoms of Tl, Pb, Bi and Po, the cohesive energy is too high.", "A label such as Tl1 counts that element's sites, in the structure's order.", "The formation energy is relative to hcp Tl, trigonal Se and F₂ molecules.", "Our list of phases has no other structure of this formula, so none was compared.", "With spin–orbit coupling a gap in r²SCAN+rVV10 is usually too narrow, so it needn't be nearer the real one than the gap without."], "caution": "Some of these results are doubtful; see the notes after them.", "structure": {"cell": {"a": 7.741, "b": 4.213, "c": 8.44, "beta": 96.03}, "sites": [["Tl", "2e", 0.0295, 0.25, 0.2078], ["Tl", "2e", 0.6131, 0.25, 0.8448], ["Tl", "2e", 0.714, 0.25, 0.4587], ["Se", "2e", 0.2357, 0.25, 0.8977], ["F", "2e", 0.4049, 0.25, 0.4051]], "relaxed_in": "r²SCAN+rVV10", "before_relaxation": {"source": "a calculated one from the Alexandria database", "space_group": "P2_1/m", "cell": {"a": 7.841, "b": 4.361, "c": 9.283, "beta": 95.02}, "sites": [["Tl", "2e", 0.009, 0.25, 0.19], ["Tl", "2e", 0.6167, 0.25, 0.853], ["Tl", "2e", 0.7025, 0.25, 0.4588], ["Se", "2e", 0.2414, 0.25, 0.9195], ["F", "2e", 0.3905, 0.25, 0.4155]]}}, "values": {"formation_energy_eV_per_atom": -0.959, "energy_above_hull_meV_per_atom": 52, "cohesive_energy_eV_per_atom": 3.09, "band_gap_eV": 0.35, "gap_is_direct": false, "least_direct_gap_eV": 1.2, "density_g_per_cm3": 8.63, "volume_Å3_per_atom": 27.37, "magnetic_order": "none", "formation_energy_with_spin_orbit_eV_per_atom": -0.884, "band_gap_with_spin_orbit_eV": 0.24, "least_direct_gap_with_spin_orbit_eV": 1.08, "dimensions_of_bonding": 3, "is_polar": false, "nearest_neighbours_Å": {"Tl–F": 2.39, "Tl–Se": 3.0}, "neighbours": {"Tl1": "3 Se (2 at 3.01 and 1 at 3.21 Å) and 3 Tl (1 at 3.40 and 2 at 3.54 Å)", "Tl2": "2 F at 2.97 Å, 3 Se (1 at 3.00 and 2 at 3.16 Å) and 3 Tl (1 at 3.43 and 2 at 3.54 Å)", "Tl3": "3 F (1 at 2.39 and 2 at 2.61 Å) and 2 Tl at 3.40 and 3.43 Å [TlF₃, with angles of 72 and 107°]", "Se": "6 Tl at 3.00 to 3.21 Å", "F": "5 Tl (1 at 2.39, 2 at 2.61 and 2 at 2.97 Å)"}, "lowest_mixture_of_other_formulas": [{"formula": "Tl2Se", "space_group": "P3", "share_of_atoms": 0.6, "formation_energy_eV_per_atom": -0.424, "structure_is_by_analogy": true}, {"formula": "TlF", "space_group": "Pbcm", "share_of_atoms": 0.4, "formation_energy_eV_per_atom": -1.889, "structure_is_from": "the Materials Project"}], "energy_above_that_mixture_meV_per_atom": 52}, "notes_on_the_results": {"notes": ["With a gap as narrow as this crystal's, r²SCAN+rVV10 can put the wrong valley lowest, as it does in Ge.", "Through its 3 Se, Tl1 shares edges with 3 Tl, and corners with 9 Tl (Tl–Se–Tl 68 to 149°). Through its 3 Se and 2 F, Tl2 shares edges with 6 Tl, and corners with 11 Tl (Tl–Se/F–Tl 68 to 153°). Through its 3 F, Tl3 shares edges with 3 Tl, and corners with 6 Tl (Tl–F–Tl 96 to 153°).", "The crystal's strongest bonds, judged by their lengths, formed layers before its relaxation, and now form a three-dimensional network. A bond that joins them, Tl–F, has shortened from 3.31 to 2.97 Å.", "No moments survive from a start with parallel spins.", "The band gap is indirect, from the zone-boundary point k = (0, 0, 0.5) to a point near k = (0.49, 0.4, 0.02). The least direct gap lies at a point near k = (0.5, 0.38, 0.02). Here k is in the reciprocal axes of the conventional cell.", "In r²SCAN+rVV10, a gap as narrow as this crystal's is often half the real one, or less."], "on_the_method": {"known_error": "On compounds with a large volume per atom in our tests, it missed measured formation enthalpies by 0.06 eV per atom and volumes by 1.7% on average. Its competing phases and elements may have used any of our builds. Put on one zero, their energies agreed within 0.13 meV per atom in nine of ten, but about one magnetic run in fifty ended in another state."}}, "run_times": {"relaxation_and_ground_state": ["The learned potential PET-MAD, first guess at the structure, which DFT may not use (10 atoms): 10 s on 4 vCPUs (Intel Xeon).", "Our DFT code, r²SCAN+rVV10 single point, 2 runs (10 atoms): 13 s (50 k-points) and 18 s (36 k-points, spin-polarised) on 4 vCPUs (Intel Xeon).", "Our DFT code, r²SCAN+rVV10 relaxation, 3 runs (10 atoms): from 11 s (144 k-points, 2 steps) to 21 s (72 k-points, 8 steps) on 16 vCPUs (Intel Xeon), summing to 46 s.", "Our DFT code, r²SCAN+rVV10 single point with band energies, 3 runs (10 atoms, 80 k-points): from 10 s (bands at 151 k-points) to 16 s (bands at 45 k-points) on 16 vCPUs (Intel Xeon), summing to 39 s.", "Our DFT code, r²SCAN+rVV10+SOC single point with band energies, 2 runs (10 atoms, 50 k-points): 19 s (bands at 15 k-points) and 19 s (with a search for the band edges over many further k-points) on 16 vCPUs (Intel Xeon).", "Together these used 36 vCPU-minutes."]}}